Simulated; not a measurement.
{"formula": "Ta14NbRh", "space_group": "Cmmm", "property": "plasma frequency and Fermi velocity", "method": {"name": "r²SCAN", "program": "The DFT code and BoltzTraP2 26.3.1", "known_error": "In our tests on 28 metals, its plasma frequencies missed the measured ones by 13% in the median and were mostly too high, most of all in the magnets Fe and FeSn, at 1.7 and 2.6 times the measured."}, "notes": ["BoltzTraP2 interpolated the bands from 2316 irreducible k-points. The sums over the Fermi surface are at 300 K, without spin–orbit coupling. The plasma frequency is Drude's, unscreened. All electrons are taken to have one mean free path λ, which isn't calculated. Correlations that make electrons heavier are left out."], "structure": {"cell": {"a": 6.558, "b": 9.314, "c": 9.266}, "sites": [["Ta", "2a", 0, 0, 0], ["Ta", "2b", 0.5, 0, 0], ["Ta", "4e", 0.25, 0.25, 0], ["Ta", "4f", 0.25, 0.25, 0.5], ["Ta", "8n", 0, 0.2511, 0.2485], ["Ta", "8o", 0.2501, 0, 0.2556], ["Nb", "2c", 0.5, 0, 0.5], ["Rh", "2d", 0, 0, 0.5]], "relaxed_in": "r²SCAN", "starting_structure": "a calculated one from the Alexandria database"}, "values": {"plasma_frequency_eV": 5.18, "rms_fermi_velocity_1e5_m_per_s": 4.29, "resistivity_times_mean_free_path_1e-16_ohm_m2": 8.41, "lowest_plasma_frequency_eV": 4.01, "highest_plasma_frequency_eV": 6.54, "resistivity_times_mean_free_path_along_best_axis_1e-16_ohm_m2": 5.45, "resistivity_times_mean_free_path_along_worst_axis_1e-16_ohm_m2": 13.6}, "ground_state": {"method": "r²SCAN", "program": "dft", "energy_above_hull_meV_per_atom": 15, "magnetic_order": "none"}, "notes_on_the_results": {"notes": ["The plasma frequency is 6.54 eV along a, 4.66 along b and 4.01 along c, with a root mean square of 5.18. On their own k-mesh, these sums have 0.99 states per eV and atom at the Fermi level.", "The resistivity times λ is 5.45 × 10⁻¹⁶ Ω m² along a, 10.0 along b and 13.6 along c, with a harmonic mean of 8.41."]}, "run_times": {"this_property": ["r²SCAN single point with band energies, 11 runs (16 atoms, 144 k-points): from 13 s (bands at 55 k-points) to 69 s (bands at 884 k-points) on 16 vCPUs (AMD EPYC), summing to 7.5 min.", "BoltzTraP2, band interpolation and Boltzmann transport, 5 runs (16 atoms, 16 bands): from 4 s (55 irreducible k-points) to 31 s (2,316 irreducible k-points) on 4 vCPUs (AMD EPYC), summing to 54 s.", "Together these used 2.1 vCPU-hours."]}}